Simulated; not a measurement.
{"formula": "Bi2O2(SeO4)", "space_group": "Ccce", "property": "point defect", "of": {"defect": "F on O's site", "site": ["O", "8h", 0.25, 0, 0.0116]}, "method": {"name": "HSE06 supercell at one k-point, with the atoms held where r²SCAN left them after a search in PBEsol, and corrected for its size", "program": "VASP 6.6.1, with our DFT code for the band gap and the permittivities, and pydefect 0.10.1 for the correction"}, "notes": ["Only the nearest neighbours are listed, so longer bonds may be left out.", "In such a compound of Bi, HSE06's gap may be too wide as well as too narrow, and the levels' depths err with it.", "The remaining notes are on the crystal's structure and ground state.", "With spin–orbit coupling a gap in r²SCAN is usually too narrow, so it needn't be nearer the real one than the gap without."], "values": {"host_band_gap_eV": 3.53, "stable_charges": [1, -1], "transition_levels": [{"charges": "+1/-1", "above_valence_band_eV": 2.48, "below_conduction_band_eV": 1.05}]}, "structure": {"origin_choice": 2, "cell": {"a": 5.727, "b": 15.221, "c": 5.746}, "sites": [["Bi", "8f", 0, 0.5788, 0.25], ["Se", "4a", 0, 0.25, 0.25], ["O", "8h", 0.25, 0, 0.0116], ["O", "16i", 0.1569, 0.1803, 0.4063]], "relaxed_in": "r²SCAN", "starting_structure": "a guess, made by putting other elements into another crystal's structure, and relaxing or resizing it with learned potentials"}, "ground_state": {"method": "r²SCAN", "program": "our DFT code", "energy_above_hull_meV_per_atom": 9, "magnetic_order": "none"}, "notes_on_the_results": {"notes": ["Charges from +1 to −1 were calculated, in a supercell of 72 atoms whose images lie 10.0 Å apart. There, at one mean-value k-point, away from Γ, VASP relaxed ten defect structures with PBEsol, and then, with r²SCAN, the best at each charge that the defect held. A relaxation stops, often at its first step in the second functional, once it is predicted to gain under 4 meV more in the first or 8 meV in the second, and that gain is counted. One that runs out of steps may have up to 50 meV left. The size correction (after Kumagai and Oba) uses a static permittivity of 23 to 63 by axis. Of two sites it is on the one that is lowest at a charge of +1, by 0.89 eV in PBEsol. Its other charges were started only there, and on another site its levels may differ.", "VASP then ran HSE06 on three of the defect's structures and on the perfect cell, with the atoms held. Those are the states that were stable in r²SCAN or might become so, and the hybrid hasn't tested any other charge. The valence-band top is the perfect cell's highest level, moved by r²SCAN's step from its k-point to the true top, and the gap of 3.5 eV is HSE06's by our DFT code. These values leave out spin–orbit coupling, which narrows the ground state's gap by 0.48 eV.", "As the Fermi level rises through the gap, the defect's charge goes from +1 to −1. (+1/−1) lies 2.48 eV above the valence-band top and 1.05 eV below the conduction-band bottom. It takes more than one electron at once (negative U), and there the charge 0 lies 0.65 eV higher.", "Counting from the valence-band top, the study from r²SCAN's energies, in the same gap, has (+1/−1) at 2.42 eV.", "At a charge of +1, it has 4 Bi at 2.45 to 2.54 Å and 6 O at 2.85 Å, where O had 4 Bi at 2.32 to 2.40 Å and 6 O at 2.87 Å. At a charge of −1, it has 4 Bi at 2.35 to 2.64 Å and 2 O at 2.70 to 2.84 Å, where O had 4 Bi at 2.32 to 2.40 Å and 2 O at 2.86 Å.", "The remaining notes are on the crystal's structure and ground state.", "Without spin–orbit coupling, a wide gap in r²SCAN of an oxide of Bi is typically within about 10% of the measured edge of absorption."], "on_the_method": {"known_error": "Twenty donors' levels were 0.13 eV from measured ones on average, but the eight deeper than 0.1 eV were 0.3 off and the worst 1.2."}}, "run_times": {"this_property": ["Our DFT code, r²SCAN single point, 2 runs (18 atoms): 10 s (36 k-points) and 22 s (160 k-points) on 4 vCPUs (AMD EPYC).", "Our DFT code, HSE06 single point with band energies (18 atoms, 36 k-points, bands at 3 k-points): 70 s on 16 vCPUs (AMD EPYC).", "Our DFT code, r²SCAN single point with band energies (18 atoms, 72 k-points, bands at 4 k-points): 17 s on 4 vCPUs (AMD EPYC).", "Our DFT code, r²SCAN DFPT Γ-point phonons, permittivity and Born charges with their ground state (18 atoms, 75 k-points, further k-points of its own for the field's response): 56 s on 16 vCPUs (AMD EPYC).", "pydefect, finite-size charge corrections, 11 runs: 2 to 3 s each on 4 vCPUs (AMD EPYC), summing to 25 s.", "Its runs, timed or not, include those on the perfect crystal, and the semilocal search for the defect's structures."]}}